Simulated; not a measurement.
{"formula": "Ta4W3", "space_group": "Cm", "property": "electric field gradients and quadrupole couplings", "method": {"name": "r²SCAN", "program": "dft", "known_error": "In our tests on 74 crystals, 83 quadrupole couplings of various elements lay typically 10% from the measured ones, and within 25% four times in five, though small ones can be far off."}, "notes": ["The gradients are for atoms at rest. Vzz is the tensor's principal value of largest size. A coupling is the size of eQVzz/h, for the isotope's tabulated quadrupole moment Q (Stone, IAEA, INDC(NDS)-0833, 2021). A site's number counts its element's sites in the structure's order.", "Spin–orbit coupling is left out, which can move the gradients at and beside Ta and W. In our tests it moved some heavy elements' by next to nothing, and Bi's in Bi₂Se₃ by over half.", "We haven't compared a gradient at W1, W2 and W3 with measurement, so the known error doesn't cover it."], "caution": "Some of these results are doubtful; see the notes after them.", "values": {"sites": {"Ta1": {"Vzz_1e21_V_per_m2": -7.99, "asymmetry": 1.0, "isotope": "181Ta", "quadrupole_coupling_size_MHz": 612, "highest_NQR_line_MHz": 117}, "Ta2": {"Vzz_1e21_V_per_m2": -4.16, "asymmetry": 0.22, "Vzz_axis": "at 76° to its shortest bond (to W)", "isotope": "181Ta", "quadrupole_coupling_size_MHz": 319, "highest_NQR_line_MHz": 68.0}, "Ta3": {"Vzz_1e21_V_per_m2": 2.23, "asymmetry": 0.02, "Vzz_axis": "at 54° to its shortest bond (to W)", "isotope": "181Ta", "quadrupole_coupling_size_MHz": 171, "highest_NQR_line_MHz": 36.7}, "Ta4": {"Vzz_1e21_V_per_m2": 5.33, "asymmetry": 0.21, "Vzz_axis": "at 83° to its shortest bond (to W)", "isotope": "181Ta", "quadrupole_coupling_size_MHz": 409, "highest_NQR_line_MHz": 87.2}, "W1": {"Vzz_1e21_V_per_m2": 4.46, "asymmetry": 0.02}, "W2": {"Vzz_1e21_V_per_m2": 4.23, "asymmetry": 0.67}, "W3": {"Vzz_1e21_V_per_m2": -4.16, "asymmetry": 0.17}}}, "structure": {"cell": {"a": 10.271, "b": 3.221, "c": 7.266, "beta": 98.2}, "sites": [["Ta", "2a", 0, 0, 0], ["Ta", "2a", 0.14, 0, 0.4317], ["Ta", "2a", 0.2801, 0, 0.8462], ["Ta", "2a", 0.7203, 0, 0.1451], ["W", "2a", 0.4274, 0, 0.2875], ["W", "2a", 0.5655, 0, 0.7122], ["W", "2a", 0.8603, 0, 0.568]], "relaxed_in": "r²SCAN", "starting_structure": "a calculated one from the Alexandria database"}, "ground_state": {"method": "r²SCAN", "program": "dft", "energy_above_hull_meV_per_atom": 15, "magnetic_order": "none"}, "notes_on_the_results": {"notes": ["By Löwdin's projections, Ta1's d orbitals hold 4.10 electrons, and dxy + dx²−y² − (dxz + dyz)/2 − dz² is −0.01, with z along the axis of Vzz; Ta2's d orbitals hold 4.08 electrons, and dxy + dx²−y² − (dxz + dyz)/2 − dz² is +0.01, with z along the axis of Vzz; Ta4's d orbitals hold 4.15 electrons, and dxy + dx²−y² − (dxz + dyz)/2 − dz² is +0.01, with z along the axis of Vzz. These counts move charge from anions to cations, so they compare only between sites with like neighbours, and to about 0.03 electron. A positive imbalance makes Vzz more positive, but uneven p orbitals, which aren't counted, often outweigh it.", "At W1, W2 and W3, a coarser mesh of k-points may change the gradient by up to a quarter, or by 0.04 × 10²¹ V/m² where it is small.", "Where the asymmetry is near 1, Vzz's sign and axis say little."]}, "run_times": {"this_property": ["r²SCAN single point with electric field gradients, 2 runs (7 atoms): 36 s (1,620 k-points) and 2.1 min (3,750 k-points) on 16 vCPUs (Intel Xeon).", "r²SCAN single point (7 atoms, 800 k-points): 31 s on 16 vCPUs (Intel Xeon).", "Together these used 52 vCPU-minutes."]}}